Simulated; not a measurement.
{"formula": "Cd2SnSiAs4", "space_group": "I-4", "property": "quasiparticle band gap", "method": {"name": "G₀W₀ from r²SCAN, without phonons or spin–orbit coupling, but for the values that name the coupling", "program": "dft", "known_error": "In our tests on 16 semiconductors with heavy atoms, none an oxide, G₀W₀ from r²SCAN missed the measured band gap by 0.2 eV on average without spin–orbit coupling, and by 0.13 with it."}, "notes": ["Those differ slightly, which adds to the error of any difference between the runs, and can by itself fail a check.", "For the gap with spin–orbit coupling, each band edge is moved as the coupling moves it in r²SCAN.", "The DFT code gives the quasiparticle levels, and our own scripts extrapolate them in plane waves and k-points and interpolate them onto a denser mesh of k-points."], "values": {"band_gap_eV": 0.9, "gap_type": "direct", "valence_top_at": "Γ", "conduction_bottom_at": "Γ", "least_direct_gap_eV": 0.9, "numerical_error_eV": 0.07, "quasiparticle_weight_at_valence_top": 0.75, "quasiparticle_weight_at_conduction_bottom": 0.77, "gap_between_the_same_states_in_r²SCAN_eV": 0.6, "gap_between_the_same_states_with_bare_exchange_eV": 5.3, "band_gap_with_spin_orbit_eV": 0.83, "least_direct_gap_with_spin_orbit_eV": 0.83}, "structure": {"cell": {"a": 6, "c": 11.447}, "sites": [["Cd", "2a", 0, 0, 0], ["Cd", "2c", 0, 0.5, 0.25], ["Sn", "2b", 0, 0, 0.5], ["Si", "2d", 0, 0.5, 0.75], ["As", "8g", 0.2279, 0.2697, 0.6333]], "relaxed_in": "r²SCAN+rVV10", "starting_structure": "a calculated one, made by putting other elements into a structure from the Materials Project or the Crystallography Open Database and relaxing it with the learned potential PET-OMat"}, "ground_state": {"method": "r²SCAN+rVV10", "program": "dft", "energy_above_hull_meV_per_atom": 2, "band_gap_eV": 0.58, "band_gap_with_spin_orbit_eV": 0.51, "magnetic_order": "none"}, "notes_on_the_results": {"notes": ["G₀W₀ starts from r²SCAN without rVV10, whose gap on this structure is 0.60 eV.", "On 64 k-points, with the screening and the empty bands cut off at 100 eV, G₀W₀'s gap is an unconverged 0.92 eV. Extrapolating the mesh, from 32 and 64 points, changes that by +0.05 eV. Extrapolating the basis, by runs with harder PAW files and cutoffs of up to 260 eV on a coarser mesh, and by a remainder that is fitted to higher cutoffs in small cells, changes it by −0.07 eV. The numerical error is about ±0.07 eV, mostly from the basis."]}, "run_times": {"this_property": ["G₀W₀@r²SCAN quasiparticle energies with their ground state, 2 runs (8 atoms, 527 bands, 100 eV screening cutoff): 13 s (4 k-points) and 51 s (32 k-points) on 4 vCPUs (AMD EPYC).", "G₀W₀@r²SCAN quasiparticle energies with their ground state (8 atoms, 4×4×4 k-mesh, 527 bands, 100 eV screening cutoff): 38 s on 16 vCPUs (AMD EPYC).", "G₀W₀@r²SCAN quasiparticle energies with their ground state, 2 runs (8 atoms, 4 k-points): 69 s (566 bands, 105 eV screening cutoff) and 3.5 min (1,055 bands, 165 eV screening cutoff) on 4 vCPUs (AMD EPYC).", "G₀W₀@r²SCAN quasiparticle energies with their ground state (8 atoms, 4 k-points, 2,025 bands, 260 eV screening cutoff): 4.3 min on 16 vCPUs (AMD EPYC).", "r²SCAN+rVV10 single point with band energies (8 atoms, 5×5×5 k-mesh, bands at 11 k-points): 14 s on 4 vCPUs (AMD EPYC).", "r²SCAN single point, 2 runs (8 atoms): 10 s (4×4×4 k-mesh) and 17 s (200 k-points) on 4 vCPUs (AMD EPYC).", "r²SCAN single point with band energies, 2 runs (8 atoms, 5×5×5 k-mesh): 11 s (bands at 3 k-points) and 34 s (bands at 97 k-points) on 4 vCPUs (AMD EPYC).", "r²SCAN+SOC single point with band energies (8 atoms, 75 k-points, with a search for the band edges over many further k-points): 24 s on 16 vCPUs (AMD EPYC).", "Together these used 1.9 vCPU-hours."]}}